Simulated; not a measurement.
{"formula": "C10H10AuN2O2S8", "space_group": "P2_1/c", "property": "Bader charges", "method": {"name": "r²SCAN+rVV10, with Bader's analysis of the density", "program": "our DFT code", "known_error": "In our tests on over 100 crystals, our DFT code's and VASP's mean charges of an element differed by 0.01 e in the median, and by about 0.3 e at most, in perchlorates, where our DFT code's match a calculation with all the electrons."}, "notes": ["Sites are numbered by element in the order of the structure's list, and are given only where an element's atoms differ by 0.05 e or more.", "A Bader charge is not an oxidation state: in a salt it's usually smaller, and in an alloy it also counts how the atoms share the space.", "Our own script averages the atoms' charges, and gives any maximum of the density on a bond between two like atoms of a non-metal or metalloid to those atoms.", "Electrons between the atoms, as in an electride, count as an atom's unless the density has a maximum there.", "The values leave out spin–orbit coupling."], "structure": {"cell": {"a": 14.253, "b": 4.019, "c": 14.482, "beta": 93.65}, "sites": [["N", "4e", 0.2716, 0.1567, 0.1682], ["H", "4e", 0.3039, -0.022, 0.5742], ["H", "4e", 0.3649, 0.0697, 0.9537], ["H", "4e", 0.3751, -0.0166, 0.68], ["H", "4e", 0.4557, 0.0117, 0.1314], ["H", "4e", 0.4655, 0.1609, 0.5517], ["Au", "2a", 0, 0, 0], ["C", "4e", 0.126, 0.5804, 0.6825], ["C", "4e", 0.1849, 0.0823, 0.1252], ["C", "4e", 0.285, 0.0484, 0.2574], ["C", "4e", 0.3415, 0.1372, 0.6251], ["C", "4e", 0.4162, 0.1628, 0.0796], ["O", "4e", 0.3779, 0.5554, 0.5105], ["S", "4e", 0.0114, 0.6816, 0.6533], ["S", "4e", 0.1556, 0.1818, 0.0115], ["S", "4e", 0.1831, 0.6498, 0.79], ["S", "4e", 0.382, 0.0851, 0.3255]], "relaxed_in": "r²SCAN+rVV10", "starting_structure": "a measured one from the Crystallography Open Database"}, "values": {"mean_charges_e": {"N": -1.28, "H": 0.17, "Au": 0.41, "C": 0.15, "O": -1.16, "S": 0.16}, "charges_of_unlike_sites_e": {"H1": 0.1, "H2": 0.58, "H3": 0.08, "H4": 0.04, "H5": 0.05, "C1": -0.37, "C2": 0.29, "C3": -0.01, "C4": 0.29, "C5": 0.54, "S1": 0.08, "S2": 0.07, "S3": 0.33, "S4": 0.15}, "mean_basin_volumes_Å3": {"N": 10.1, "H": 5.0, "Au": 21.8, "C": 8.4, "O": 15.5, "S": 25.9}}, "ground_state": {"method": "r²SCAN+rVV10", "program": "our DFT code", "energy_above_hull_meV_per_atom": 221, "magnetic_order": "none"}, "notes_on_the_results": {"notes": ["The remaining notes are on the crystal's structure and ground state.", "The ground state's Fermi level lies about 0.3 eV below a gap of about 0.4 eV, with 2 holes between them for every 66 atoms."]}, "run_times": {"this_property": ["Our DFT code, r²SCAN+rVV10 single point with Bader charges (66 atoms, 108 k-points): 70 s on 16 vCPUs (Intel Xeon)."]}}